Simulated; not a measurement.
{"formula": "Hf5Fe4Pt", "space_group": "P4/mmm", "property": "plasma frequency and Fermi velocity", "method": {"name": "r²SCAN", "program": "The DFT code and BoltzTraP2 26.3.1", "known_error": "In our tests on 28 metals, its plasma frequencies missed the measured ones by 13% in the median and were mostly too high, most of all in the magnets Fe and FeSn, at 1.7 and 2.6 times the measured."}, "notes": ["BoltzTraP2 interpolated the bands from 784 irreducible k-points. The sums over the Fermi surface are at 300 K, without spin–orbit coupling, averaged over magnetic domains. The plasma frequency is Drude's, unscreened. All electrons are taken to have one mean free path λ, which isn't calculated. Correlations that make electrons heavier are left out.", "These are the figures of the magnetic order that is given, and can change much with that order.", "The remaining notes are on the crystal's structure and ground state.", "r²SCAN puts the magnetic metals Cr, Fe and Co too low in energy beside many of their compounds, so one that has been made can seem unstable, most of all where that element is among its competing phases.", "r²SCAN can give a metal moments that are too large, or that the real one lacks, and can choose the wrong order."], "caution": "The crystal's structure or ground state is in some doubt; see the notes after the results.", "values": {"plasma_frequency_eV": 3.46, "rms_fermi_velocity_1e5_m_per_s": 4.12, "resistivity_times_mean_free_path_1e-16_ohm_m2": 18.6, "lowest_plasma_frequency_eV": 3.06, "highest_plasma_frequency_eV": 3.64, "resistivity_times_mean_free_path_along_best_axis_1e-16_ohm_m2": 16.7, "resistivity_times_mean_free_path_along_worst_axis_1e-16_ohm_m2": 24.2}, "structure": {"cell": {"a": 3.179, "c": 15.963}, "sites": [["Hf", "1a", 0, 0, 0], ["Hf", "2g", 0, 0, 0.1952], ["Hf", "2g", 0, 0, 0.3909], ["Fe", "2h", 0.5, 0.5, 0.0989], ["Fe", "2h", 0.5, 0.5, 0.2985], ["Pt", "1d", 0.5, 0.5, 0.5]], "relaxed_in": "r²SCAN", "starting_structure": "a calculated one from the Alexandria database"}, "ground_state": {"method": "r²SCAN", "program": "dft", "energy_above_hull_meV_per_atom": 87, "magnetic_order": "antiferromagnetic"}, "notes_on_the_results": {"notes": ["The plasma frequency is 3.64 eV in the ab plane and 3.06 along c, with a root mean square of 3.46. On their own k-mesh, these sums have 0.43 states per eV and atom at the Fermi level.", "The resistivity times λ is 16.7 × 10⁻¹⁶ Ω m² in the ab plane and 24.2 along c, with a harmonic mean of 18.6.", "The remaining notes are on the crystal's structure and ground state.", "In its magnetic order, a distortion strains the crystal by up to 0.9%, which is averaged out in the structure that is given."]}, "run_times": {"this_property": ["r²SCAN single point with band energies, 9 runs (20 atoms, 256 k-points, spin-polarised): from 1.8 min (bands at 63 k-points) to 5.5 min (bands at 320 k-points) on 16 vCPUs, summing to 33 min.", "BoltzTraP2, band interpolation and Boltzmann transport, 4 runs (20 atoms, 28 bands): from 7 s (63 irreducible k-points) to 13 s (784 irreducible k-points) on 4 vCPUs (AMD EPYC), summing to 35 s.", "Together these used 8.9 vCPU-hours."]}}